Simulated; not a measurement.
{"formula": "Sc3IrSi3", "space_group": "C2/m", "property": "Mössbauer parameters", "of": {"nucleus": "193Ir"}, "method": {"name": "r²SCAN", "program": "dft", "known_error": "These runs use's own PAW data, which differ from the ground state's."}, "notes": ["Spin–orbit coupling is left out, which can move the gradients at and beside Ir. In our tests it moved some heavy elements' by next to nothing, and Bi's in Bi₂Se₃ by over half.", "The line was fitted to shifts from −2.26 to +0.26 mm/s, so one outside that range may be further off."], "caution": "The crystal's structure or ground state is in some doubt; see the notes after the results.", "values": {"sites": {"Ir": {"isomer_shift_mm_per_s": 0.37, "quadrupole_splitting_mm_per_s": 2.04, "Vzz_1e21_V_per_m2": 12.1, "asymmetry": 0.78, "Vzz_axis": "at 86° to its shortest bond (to Si)"}}}, "structure": {"cell": {"a": 10.038, "b": 4.038, "c": 12.824, "beta": 110.59}, "sites": [["Sc", "4i", 0.0187, 0, 0.3735], ["Sc", "4i", 0.1011, 0, 0.9213], ["Sc", "4i", 0.239, 0, 0.2258], ["Ir", "4i", 0.2549, 0, 0.5883], ["Si", "4i", 0.373, 0, 0.4531], ["Si", "4i", 0.3827, 0, 0.9257], ["Si", "4i", 0.4614, 0, 0.7644]], "relaxed_in": "r²SCAN", "starting_structure": "a calculated one from the Alexandria database"}, "ground_state": {"method": "r²SCAN", "program": "dft", "energy_above_hull_meV_per_atom": 37, "magnetic_order": "none"}, "notes_on_the_results": {"notes": ["The parameters are for atoms at rest. Velocities are for the γ ray of 73 keV. The splitting has the sign of eQVzz, for the ground level's tabulated quadrupole moment Q of +751 mb (Stone, IAEA, INDC(NDS)-0833, 2021).", "By Löwdin's projections in the DFT code, Ir's d orbitals hold 8.12 electrons, and dxy + dx²−y² − (dxz + dyz)/2 − dz² is +0.05, with z along the axis of Vzz. These counts move charge from anions to cations, so they compare only between sites with like neighbours, and to about 0.03 electron. A positive imbalance makes Vzz more positive, but uneven p orbitals, which aren't counted, often outweigh it.", "The isomer shift is against Ir metal, from the density at the nucleus by a straight line that is fitted to the measured shifts of 7 sites. So few sites make the known error itself unsure, and five of them are complex ions, which we calculated in salts of our own choice.", "The remaining notes are on the crystal's structure and ground state.", "The crystal lies 37 meV per atom above another structure of this formula, one from the Materials Project in space group Pnma."]}, "run_times": {"this_property": ["r²SCAN single point with electric field gradients (14 atoms, 800 k-points): 2.2 min on 4 vCPUs (Intel Xeon).", "r²SCAN single point with electric field gradients on a coarser k-mesh as a check (14 atoms, 441 k-points): 33 s on 4 vCPUs (Intel Xeon).", "r²SCAN single point (14 atoms, 441 k-points): 13 s on 16 vCPUs (AMD EPYC).", "Together these used 15 vCPU-minutes."]}}